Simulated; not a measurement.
{"formula": "C6H10S2", "space_group": "P2_1/c", "property": "electric field gradients and quadrupole couplings", "method": {"name": "r²SCAN+rVV10", "program": "dft", "known_error": "In our tests on 74 crystals, 83 quadrupole couplings of various elements lay typically 10% from the measured ones, and within 25% four times in five, though small ones can be far off."}, "notes": ["The gradients are for atoms at rest. Vzz is the tensor's principal value of largest size. A coupling is the size of eQVzz/h, for the isotope's tabulated quadrupole moment Q (Stone, IAEA, INDC(NDS)-0833, 2021). A site's number counts its element's sites in the structure's order.", "Our tests had no ²H. Where water or a CH₃, NH₃ or NH₄ group turns, a measured coupling is an average, and can be far smaller.", "The remaining notes are on the crystal's structure and ground state.", "In a crystal of molecules, the gap in r²SCAN+rVV10 was typically 35 to 45% narrower than by G₀W₀ in our tests."], "values": {"sites": {"C1": {"Vzz_1e21_V_per_m2": 2.8, "asymmetry": 0.67}, "C2": {"Vzz_1e21_V_per_m2": 2.69, "asymmetry": 0.19}, "C3": {"Vzz_1e21_V_per_m2": 2.74, "asymmetry": 0.42}, "C4": {"Vzz_1e21_V_per_m2": 2.87, "asymmetry": 0.41}, "C5": {"Vzz_1e21_V_per_m2": 2.97, "asymmetry": 0.6}, "C6": {"Vzz_1e21_V_per_m2": 2.79, "asymmetry": 0.25}, "H1": {"Vzz_1e21_V_per_m2": 2.79, "asymmetry": 0.06, "isotope": "2H", "quadrupole_coupling_size_MHz": 0.193, "highest_NQR_line_MHz": 0.147}, "H2": {"Vzz_1e21_V_per_m2": 2.87, "asymmetry": 0.05, "isotope": "2H", "quadrupole_coupling_size_MHz": 0.198, "highest_NQR_line_MHz": 0.151}, "H3": {"Vzz_1e21_V_per_m2": 2.78, "asymmetry": 0.02, "isotope": "2H", "quadrupole_coupling_size_MHz": 0.192, "highest_NQR_line_MHz": 0.145}, "H4": {"Vzz_1e21_V_per_m2": 2.86, "asymmetry": 0.06, "isotope": "2H", "quadrupole_coupling_size_MHz": 0.197, "highest_NQR_line_MHz": 0.151}, "H5": {"Vzz_1e21_V_per_m2": 2.9, "asymmetry": 0.05, "isotope": "2H", "quadrupole_coupling_size_MHz": 0.201, "highest_NQR_line_MHz": 0.153}, "H6": {"Vzz_1e21_V_per_m2": 2.81, "asymmetry": 0.06, "isotope": "2H", "quadrupole_coupling_size_MHz": 0.194, "highest_NQR_line_MHz": 0.149}, "H7": {"Vzz_1e21_V_per_m2": 2.69, "asymmetry": 0.03, "isotope": "2H", "quadrupole_coupling_size_MHz": 0.186, "highest_NQR_line_MHz": 0.141}, "H8": {"Vzz_1e21_V_per_m2": 2.91, "asymmetry": 0.04, "isotope": "2H", "quadrupole_coupling_size_MHz": 0.201, "highest_NQR_line_MHz": 0.153}, "H9": {"Vzz_1e21_V_per_m2": 2.65, "asymmetry": 0.02, "isotope": "2H", "quadrupole_coupling_size_MHz": 0.183, "highest_NQR_line_MHz": 0.138}, "H10": {"Vzz_1e21_V_per_m2": 2.73, "asymmetry": 0.03, "isotope": "2H", "quadrupole_coupling_size_MHz": 0.189, "highest_NQR_line_MHz": 0.143}, "S1": {"Vzz_1e21_V_per_m2": -26.4, "asymmetry": 0.69, "Vzz_axis": "at 89° to its shortest bond (to C)", "isotope": "33S", "quadrupole_coupling_size_MHz": 44.3, "highest_NQR_line_MHz": 23.8}, "S2": {"Vzz_1e21_V_per_m2": -26.4, "asymmetry": 0.69, "Vzz_axis": "at 89° to its shortest bond (to C)", "isotope": "33S", "quadrupole_coupling_size_MHz": 44.3, "highest_NQR_line_MHz": 23.8}}}, "structure": {"cell": {"a": 5.243, "b": 13.642, "c": 11.258, "beta": 111.14}, "sites": [["C", "4e", 0.0192, 0.1402, 0.0709], ["C", "4e", 0.1556, 0.6599, 0.5632], ["C", "4e", 0.157, 0.0675, 0.6992], ["C", "4e", 0.2497, 0.0886, 0.1042], ["C", "4e", 0.2904, 0.0626, 0.6187], ["C", "4e", 0.4241, 0.1485, 0.5858], ["H", "4e", 0.0461, 0.6729, 0.3565], ["H", "4e", 0.0578, 0.0039, 0.7211], ["H", "4e", 0.1011, 0.614, 0.6296], ["H", "4e", 0.1463, 0.1362, 0.7461], ["H", "4e", 0.3162, 0.0556, 0.0324], ["H", "4e", 0.2979, -0.006, 0.5708], ["H", "4e", 0.3734, 0.6503, 0.5806], ["H", "4e", 0.3769, 0.077, 0.203], ["H", "4e", 0.3685, 0.6322, 0.9105], ["H", "4e", 0.4306, 0.2117, 0.6459], ["S", "4e", 0.1422, 0.7103, 0.1068], ["S", "4e", 0.2551, 0.1854, 0.4174]], "relaxed_in": "r²SCAN+rVV10", "starting_structure": "a measured one from the Crystallography Open Database"}, "ground_state": {"method": "r²SCAN+rVV10", "program": "dft", "energy_above_hull_meV_per_atom": 161, "magnetic_order": "none"}, "notes_on_the_results": {"notes": ["By Löwdin's projections, S1's p orbital along the axis of Vzz holds 1.87 electrons, and the two across it 1.14 each on average; S2's p orbital along the axis of Vzz holds 1.88 electrons, and the two across it 1.15 each on average. These counts move charge from anions to cations, so they compare only between sites with like neighbours, and to about 0.03 electron. In our tests such counts followed large changes of a gradient, but not always those of about 10%.", "The remaining notes are on the crystal's structure and ground state.", "Its volume ends 7% smaller than in the measured structure from which it began. The calculation leaves out thermal and zero-point expansion."]}, "run_times": {"this_property": ["r²SCAN+rVV10 single point with electric field gradients (72 atoms, 56 k-points): 17 s on 16 vCPUs (AMD EPYC).", "r²SCAN+rVV10 single point (72 atoms, 56 k-points): 67 s on 16 vCPUs (Intel Xeon).", "Together these used 22 vCPU-minutes."]}}